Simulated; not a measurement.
{"formula": "CdSO4", "space_group": "Cmcm", "property": "band gap under pressure", "method": {"name": "r²SCAN, from cells of slightly less and more volume with the shape and atoms relaxed, at 0 K", "program": "dft", "known_error": "In our tests of r²SCAN on nine mostly stiff crystals without moments, the gap's dE/d ln V was on average 1.0 eV from the measured one and its dE/dP 7 meV per GPa, though a soft crystal's error per GPa can be many times that."}, "notes": ["The remaining notes are on the crystal's structure and ground state.", "The gap in r²SCAN is typically 20 to 30% too narrow, by our tests."], "values": {"gap_slope_with_pressure_meV_per_GPa": 73.2, "gap_slope_with_log_volume_eV": -4.25, "least_direct_gap_slope_with_log_volume_eV": -5.76, "hydrostatic_bulk_modulus_GPa": 58.0}, "structure": {"cell": {"a": 5.346, "b": 8.223, "c": 7.178}, "sites": [["Cd", "4a", 0, 0, 0], ["S", "4c", 0, 0.36, 0.25], ["O", "8f", 0, 0.2644, 0.0783], ["O", "8g", 0.2274, 0.4673, 0.25]], "relaxed_in": "r²SCAN", "starting_structure": "a calculated one from the Materials Project"}, "ground_state": {"method": "r²SCAN", "program": "dft", "energy_above_hull_meV_per_atom": 0, "band_gap_eV": 3.8, "magnetic_order": "none"}, "notes_on_the_results": {"notes": ["With 2% less and more volume (steps of 0.02 in ln V), and the shape and atoms relaxed, the pressure changes by +1.19 and −1.13 GPa, which is a bulk modulus of 58.0 GPa. Each 1% of volume changes a by 0.08%, b by 0.59% and c by 0.33%.", "The r²SCAN gap changes by +85 meV when squeezed and by −85 meV when stretched, so dE/d ln V is −4.25 eV and dE/dP is 73.2 meV per GPa.", "The least direct gap changes by +115 meV when squeezed and by −116 meV when stretched, so its dE/d ln V is −5.76 eV and its dE/dP is 99.3 meV per GPa."]}, "run_times": {"this_property": ["r²SCAN relaxation in a fixed cell, 6 runs (12 atoms, 240 k-points): from 9 s (1 step) to 42 s (5 steps) on 16 vCPUs, summing to 1.7 min.", "r²SCAN single point with band energies, 3 runs (12 atoms, 60 k-points, bands at 44 k-points): 12 to 13 s each on 4 vCPUs (AMD EPYC), summing to 37 s.", "Together these used 30 vCPU-minutes."]}}